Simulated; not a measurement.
{"formula": "Cs3K3Te2Se4", "space_group": "P-62m", "property": "Bader charges", "method": {"name": "r²SCAN+rVV10, with Bader's analysis of the density", "program": "our DFT code", "known_error": "In our tests on over 100 crystals, our DFT code's and VASP's mean charges of an element differed by 0.01 e in the median, and by about 0.3 e at most, in perchlorates, where our DFT code's match a calculation with all the electrons."}, "notes": ["A Bader charge is not an oxidation state: in a salt it's usually smaller, and in an alloy it also counts how the atoms share the space.", "Our own script averages the atoms' charges, and gives any maximum of the density on a bond between two like atoms of a non-metal or metalloid to those atoms.", "The values leave out spin–orbit coupling.", "The remaining notes are on the crystal's structure and ground state.", "Without spin–orbit coupling, a narrow gap in r²SCAN+rVV10 of a compound of Sb, Te, Hg or Tl can be too wide as well as too narrow.", "With spin–orbit coupling a gap in r²SCAN+rVV10 is usually too narrow, so it needn't be nearer the real one than the gap without."], "structure": {"cell": {"a": 9.329, "c": 6.659}, "sites": [["Cs", "3f", 0.3763, 0, 0], ["K", "3g", 0.6703, 0, 0.5], ["Te", "2e", 0, 0, 0.2106], ["Se", "4h", "1/3", "2/3", 0.3199]], "relaxed_in": "r²SCAN+rVV10", "starting_structure": "a calculated one from the Open Quantum Materials Database"}, "values": {"mean_charges_e": {"Cs": 0.76, "K": 0.81, "Te": -0.77, "Se": -0.79}, "mean_basin_volumes_Å3": {"Cs": 41.0, "K": 24.0, "Te": 55.8, "Se": 43.2}}, "ground_state": {"method": "r²SCAN+rVV10", "program": "our DFT code", "energy_above_hull_meV_per_atom": 45, "magnetic_order": "none"}, "notes_on_the_results": {"notes": ["The basins leave out 4% of the cell, where the density is under 0.001 electrons per bohr³."]}, "run_times": {"this_property": ["Our DFT code, r²SCAN+rVV10 single point with Bader charges (12 atoms, 96 k-points): 38 s on 4 vCPUs (Intel Xeon)."]}}